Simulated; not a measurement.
{"series": "Monolayers with Te on the site of an anion beside a vacancy on the site of an anion across the layer", "what_changes": "the host", "about": "These values are gathered from the members' own records, and the series may have further members that aren't given here. A pair of members is compared in the methods that have both. The methods disagree on it if two put it in opposite orders, each by more than any stated margin, and it's otherwise too close to tell if one is within that margin. Signs are counted likewise. A percentage is null where the mean size is within the margin. Agreement between methods doesn't show that they're right.", "quantities": [{"quantity": "the neutral defect's formation energy, with every element from its own phase, in eV", "methods_and_checks": ["Plane-wave DFT, of single defects or pairs in free-standing monolayers, in cells of 72 to 252 sites at Γ, with no spin–orbit coupling. Each charge's lowest shape and spin was searched for, and charged cells are corrected to a lone defect. HSE06, r²SCAN+rVV10 and rev-vdW-DF2 are relaxed on their own lattices. The screened hybrid, whose exact exchange follows the sheet's screening, is a single point on HSE06's structure. X_Y is X on a site of Y, v a vacancy, ad an adatom and i an interstitial. The levels missed their lab check, by about 15% of the gap against 12 that were measured on substrates, and ordered those no better than chance. HSE06's type of doping was right in 24 of 26 cases. No formation energy was checked against a measurement."], "members": [{"member": "Te_S–v_S(across) in MoS₂", "HSE06": 4.13, "r²SCAN+rVV10": 4.26, "rev-vdW-DF2": 4.11}, {"member": "Te_S–v_S(across) in WS₂", "HSE06": 4.45, "r²SCAN+rVV10": 4.58, "rev-vdW-DF2": 4.39}, {"member": "Te_Se–v_Se(across) in WSe₂", "HSE06": 3.84, "r²SCAN+rVV10": 3.86, "rev-vdW-DF2": 3.57}, {"member": "Te_Se–v_Se(across) in MoSe₂", "HSE06": 3.69, "r²SCAN+rVV10": 3.72, "rev-vdW-DF2": 3.47}], "agreement": {"margin": 0.1, "all methods": {"on_each_member's_sign": {"agree": 4, "disagree": 0}, "on_each_pair's_order": {"agree": 5, "disagree": 0, "too_close_to_tell": 1}}, "r²SCAN+rVV10 against HSE06": {"on_each_member's_sign": {"agree": 4, "disagree": 0}, "on_each_pair's_order": {"agree": 6, "disagree": 0}, "mean_difference": 0.0775, "mean_absolute_difference_as_percent_of_the_mean_size": 1.9, "mean_absolute_difference_in_changes_between_members_as_percent_of_their_mean_size": 16.7}, "rev-vdW-DF2 against HSE06": {"on_each_member's_sign": {"agree": 4, "disagree": 0}, "on_each_pair's_order": {"agree": 5, "disagree": 0, "too_close_to_tell": 1}, "mean_difference": -0.142, "mean_absolute_difference_as_percent_of_the_mean_size": 3.5, "mean_absolute_difference_in_changes_between_members_as_percent_of_their_mean_size": 35.4}}}, {"quantity": "the (+1/0) level, in eV above the middle of each method's own gap", "methods_and_checks": ["Plane-wave DFT, of single defects or pairs in free-standing monolayers, in cells of 72 to 252 sites at Γ, with no spin–orbit coupling. Each charge's lowest shape and spin was searched for, and charged cells are corrected to a lone defect. HSE06, r²SCAN+rVV10 and rev-vdW-DF2 are relaxed on their own lattices. The screened hybrid, whose exact exchange follows the sheet's screening, is a single point on HSE06's structure. X_Y is X on a site of Y, v a vacancy, ad an adatom and i an interstitial. The levels missed their lab check, by about 15% of the gap against 12 that were measured on substrates, and ordered those no better than chance. HSE06's type of doping was right in 24 of 26 cases. No formation energy was checked against a measurement."], "members": [{"member": "Te_S–v_S(across) in MoS₂", "note": "HSE06's gap is 2.22 eV.", "HSE06": -1.2, "screened hybrid": -1.19, "r²SCAN+rVV10": -1.11, "rev-vdW-DF2": -1.15}, {"member": "Te_S–v_S(across) in WS₂", "note": "No such level was found in or near the gap."}, {"member": "Te_Se–v_Se(across) in WSe₂", "note": "No such level was found in or near the gap."}, {"member": "Te_Se–v_Se(across) in MoSe₂", "note": "HSE06's gap is 1.98 eV.", "HSE06": -1.2, "screened hybrid": -1.19, "r²SCAN+rVV10": -1.13}], "agreement": {"margin": 0.1, "all methods": {"on_each_member's_sign": {"agree": 2, "disagree": 0}, "on_each_pair's_order": {"agree": 0, "disagree": 0, "too_close_to_tell": 1}}, "screened hybrid against HSE06": {"on_each_member's_sign": {"agree": 2, "disagree": 0}, "on_each_pair's_order": {"agree": 0, "disagree": 0, "too_close_to_tell": 1}, "mean_difference": 0.01, "mean_absolute_difference_as_percent_of_the_mean_size": 0.8, "mean_absolute_difference_in_changes_between_members_as_percent_of_their_mean_size": null}, "r²SCAN+rVV10 against HSE06": {"on_each_member's_sign": {"agree": 2, "disagree": 0}, "on_each_pair's_order": {"agree": 0, "disagree": 0, "too_close_to_tell": 1}, "mean_difference": 0.08, "mean_absolute_difference_as_percent_of_the_mean_size": 6.7, "mean_absolute_difference_in_changes_between_members_as_percent_of_their_mean_size": null}}}, {"quantity": "the (0/-1) level, in eV above the middle of each method's own gap", "methods_and_checks": ["Plane-wave DFT, of single defects or pairs in free-standing monolayers, in cells of 72 to 252 sites at Γ, with no spin–orbit coupling. Each charge's lowest shape and spin was searched for, and charged cells are corrected to a lone defect. HSE06, r²SCAN+rVV10 and rev-vdW-DF2 are relaxed on their own lattices. The screened hybrid, whose exact exchange follows the sheet's screening, is a single point on HSE06's structure. X_Y is X on a site of Y, v a vacancy, ad an adatom and i an interstitial. The levels missed their lab check, by about 15% of the gap against 12 that were measured on substrates, and ordered those no better than chance. HSE06's type of doping was right in 24 of 26 cases. No formation energy was checked against a measurement."], "members": [{"member": "Te_S–v_S(across) in MoS₂", "note": "HSE06's gap is 2.22 eV.", "HSE06": 0.62, "screened hybrid": 0.67, "r²SCAN+rVV10": 0.66, "rev-vdW-DF2": 0.74}, {"member": "Te_S–v_S(across) in WS₂", "note": "HSE06's gap is 2.36 eV.", "HSE06": 0.83, "screened hybrid": 0.83, "r²SCAN+rVV10": 0.83, "rev-vdW-DF2": 0.83}, {"member": "Te_Se–v_Se(across) in WSe₂", "note": "HSE06's gap is 2.08 eV.", "HSE06": 0.66, "screened hybrid": 0.67, "r²SCAN+rVV10": 0.67, "rev-vdW-DF2": 0.69}, {"member": "Te_Se–v_Se(across) in MoSe₂", "note": "HSE06's gap is 1.98 eV.", "HSE06": 0.42, "screened hybrid": 0.5, "r²SCAN+rVV10": 0.52, "rev-vdW-DF2": 0.6}], "agreement": {"margin": 0.1, "all methods": {"on_each_member's_sign": {"agree": 4, "disagree": 0}, "on_each_pair's_order": {"agree": 3, "disagree": 0, "too_close_to_tell": 3}}, "screened hybrid against HSE06": {"on_each_member's_sign": {"agree": 4, "disagree": 0}, "on_each_pair's_order": {"agree": 5, "disagree": 0, "too_close_to_tell": 1}, "mean_difference": 0.035, "mean_absolute_difference_as_percent_of_the_mean_size": 5.5, "mean_absolute_difference_in_changes_between_members_as_percent_of_their_mean_size": 22.0}, "r²SCAN+rVV10 against HSE06": {"on_each_member's_sign": {"agree": 4, "disagree": 0}, "on_each_pair's_order": {"agree": 5, "disagree": 0, "too_close_to_tell": 1}, "mean_difference": 0.0375, "mean_absolute_difference_as_percent_of_the_mean_size": 5.9, "mean_absolute_difference_in_changes_between_members_as_percent_of_their_mean_size": 26.0}, "rev-vdW-DF2 against HSE06": {"on_each_member's_sign": {"agree": 4, "disagree": 0}, "on_each_pair's_order": {"agree": 3, "disagree": 0, "too_close_to_tell": 3}, "mean_difference": 0.0825, "mean_absolute_difference_as_percent_of_the_mean_size": 13.0, "mean_absolute_difference_in_changes_between_members_as_percent_of_their_mean_size": 49.6}}}]}